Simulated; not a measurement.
{"formula": "Na4Ga3Si3O12Cl", "space_group": "P-43n", "property": "relaxed structure and formation energy", "method": {"name": "r²SCAN", "program": "dft", "known_error": "On oxides and halides in our tests, it missed measured formation enthalpies by 0.07 eV per atom and volumes by 1% on average. Its competing phases and elements may have used any of our builds. Put on one zero, their energies agreed within 0.13 meV per atom in nine of ten, but about one magnetic run in fifty ended in another state."}, "notes": ["A learned potential took the relaxation's first steps, and DFT finished it. No distortion of lower symmetry was looked for, except any that an order of spins or orbitals brings, so the crystal may be unstable against one.", "The hull is built from a list of measured and predicted phases of these elements, in the same method. Most of those were relaxed by a learned potential and then loosely by DFT, which in a few left the potential's cell as it was.", "Our list of phases has no other structure of this formula, so none was compared.", "The gap in r²SCAN is typically 20 to 30% too narrow, by our tests."], "values": {"formation_energy_eV_per_atom": -2.499, "energy_above_hull_meV_per_atom": 0, "cohesive_energy_eV_per_atom": 5.2, "band_gap_eV": 4.87, "gap_is_direct": true, "least_direct_gap_eV": 4.87, "density_g_per_cm3": 2.85, "volume_Å3_per_atom": 15.54, "magnetic_order": "none", "dimensions_of_bonding": 3, "is_polar": false, "nearest_neighbours_Å": {"Si–O": 1.63, "Ga–O": 1.83, "Na–O": 2.3, "Na–Cl": 2.68}, "neighbours": {"Na": "3 O at 2.30 Å and 1 Cl at 2.68 Å [NaO₃Cl tetrahedron, angles 103 to 115°]", "Ga": "4 O at 1.83 Å [GaO₄ tetrahedron]", "Si": "4 O at 1.63 Å [SiO₄ tetrahedron, angles 107 to 114°]", "O": "1 Si at 1.63 Å, 1 Ga at 1.83 Å (Si–O–Ga 132°) and 1 Na at 2.30 Å", "Cl": "4 Na at 2.68 Å"}, "shortest_distances_of_other_pairs_Å": {"Ga–Si": 3.16, "Na–Ga": 3.38, "Na–Si": 3.38}, "lowest_mixture_of_other_formulas": [{"formula": "NaGaSiO4", "space_group": "P6_3", "share_of_atoms": 0.913, "formation_energy_eV_per_atom": -2.524, "structure_is_from": "the Materials Project"}, {"formula": "NaCl", "space_group": "Fm-3m", "share_of_atoms": 0.087, "formation_energy_eV_per_atom": -2.098, "structure_is_from": "the Materials Project"}], "energy_above_that_mixture_meV_per_atom": -12}, "structure": {"cell": {"a": 8.942}, "sites": [["Na", "8e", 0.1731, 0.1731, 0.1731], ["Ga", "6c", 0.25, 0.5, 0], ["Si", "6d", 0.25, 0, 0.5], ["O", "24i", 0.0738, 0.3663, 0.6507], ["Cl", "2a", 0, 0, 0]], "relaxed_in": "r²SCAN", "before_relaxation": {"source": "a calculated one from the Materials Project", "space_group": "P-43n", "cell": {"a": 9.052}, "sites": [["Na", "8e", 0.1733, 0.1733, 0.1733], ["Ga", "6c", 0.25, 0.5, 0], ["Si", "6d", 0.25, 0, 0.5], ["O", "24i", 0.0726, 0.3657, 0.6515], ["Cl", "2a", 0, 0, 0]]}}, "notes_on_the_results": {"notes": ["Through its 3 O and 1 Cl, Na shares corners with 3 Na (Na–Cl–Na 109°), 3 Ga and 3 Si. Through its 4 O, Ga shares corners with 4 Na and 4 Si. Through its 4 O, Si shares corners with 4 Na and 4 Ga.", "The formation energy is relative to bcc Na, α-Ga, diamond Si, O₂ molecules and Cl₂ molecules.", "The relaxed crystal is itself among the listed phases, one from the Materials Project, and the Materials Project or the COD lists a sample in its space group.", "No moments survive from a start with parallel spins.", "The band gap is direct, at Γ."]}, "run_times": {"relaxation_and_ground_state": ["The learned potential PET-MAD, first guess at the structure, which DFT may not use (46 atoms): 13 s on 4 vCPUs (AMD EPYC).", "r²SCAN single point, 2 runs (46 atoms): 11 s (54 k-points) and 15 s (3×3×3 k-mesh, spin-polarised) on 16 vCPUs (AMD EPYC).", "r²SCAN relaxation (46 atoms, 3×3×3 k-mesh, 4 steps): 12 s on 16 vCPUs (AMD EPYC).", "r²SCAN single point with band energies (46 atoms, 3×3×3 k-mesh, bands at 26 k-points): 21 s on 16 vCPUs (AMD EPYC).", "r²SCAN single point with band energies (46 atoms, 3×3×3 k-mesh, bands at 3 k-points): 29 s on 4 vCPUs (AMD EPYC).", "Together these used 19 vCPU-minutes."]}}